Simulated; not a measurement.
{"formula": "Lu2Cu2O2SeS", "space_group": "P4mm", "property": "electric field gradients and quadrupole couplings", "method": {"name": "r²SCAN", "program": "dft", "known_error": "In our tests on 74 crystals, 83 quadrupole couplings of various elements lay typically 10% from the measured ones, and within 25% four times in five, though small ones can be far off."}, "notes": ["The gradients are for atoms at rest. Vzz is the tensor's principal value of largest size. A coupling is the size of eQVzz/h, for the isotope's tabulated quadrupole moment Q (Stone, IAEA, INDC(NDS)-0833, 2021). A site's number counts its element's sites in the structure's order.", "Spin–orbit coupling is left out, which can move the gradients at and beside Lu. In our tests it moved some heavy elements' by next to nothing, and Bi's in Bi₂Se₃ by over half.", "The remaining notes are on the crystal's structure and ground state.", "r²SCAN puts Cu's and Ag's filled d levels too high, so such a compound's gap is typically 0.6 to 1.1 eV too narrow, and can close."], "structure": {"cell": {"a": 3.775, "c": 8.515}, "sites": [["Lu", "1a", 0, 0, 0], ["Lu", "1b", 0.5, 0.5, 0.2583], ["Cu", "2c", 0.5, 0, 0.6529], ["O", "2c", 0.5, 0, 0.129], ["Se", "1a", 0, 0, 0.4531], ["S", "1b", 0.5, 0.5, 0.8181]], "relaxed_in": "r²SCAN", "starting_structure": "a calculated one from the Open Quantum Materials Database"}, "values": {"sites": {"Lu1": {"Vzz_1e21_V_per_m2": 19.0, "asymmetry": 0.0, "isotope": "175Lu", "quadrupole_coupling_size_MHz": 1604, "highest_NQR_line_MHz": 344}, "Lu2": {"Vzz_1e21_V_per_m2": 18.9, "asymmetry": 0.0, "isotope": "175Lu", "quadrupole_coupling_size_MHz": 1597, "highest_NQR_line_MHz": 342}, "Cu": {"Vzz_1e21_V_per_m2": 1.55, "asymmetry": 0.31, "Vzz_axis": "at right angles to c", "isotope": "63Cu", "quadrupole_coupling_size_MHz": 8.23, "highest_NQR_line_MHz": 4.18}, "O": {"Vzz_1e21_V_per_m2": 1.08, "asymmetry": 0.28, "isotope": "17O", "quadrupole_coupling_size_MHz": 0.665, "highest_NQR_line_MHz": 0.197}, "Se": {"Vzz_1e21_V_per_m2": 6.6, "asymmetry": 0.0}, "S": {"Vzz_1e21_V_per_m2": -1.37, "asymmetry": 0.0, "isotope": "33S", "quadrupole_coupling_size_MHz": 2.3, "highest_NQR_line_MHz": 1.15}}}, "ground_state": {"method": "r²SCAN", "program": "dft", "energy_above_hull_meV_per_atom": 69, "magnetic_order": "none"}, "notes_on_the_results": {"notes": ["By Löwdin's projections, Cu's d orbitals hold 9.83 electrons, and dxy + dx²−y² − (dxz + dyz)/2 − dz² is 0.00, with z along the axis of Vzz. These counts move charge from anions to cations, so they compare only between sites with like neighbours, and to about 0.03 electron. A positive imbalance makes Vzz more positive, but uneven p orbitals, which aren't counted, often outweigh it."]}, "run_times": {"this_property": ["r²SCAN single point with electric field gradients (8 atoms, 294 k-points): 22 s on 4 vCPUs (Intel Xeon).", "r²SCAN single point (8 atoms, 294 k-points): 42 s on 4 vCPUs (Intel Xeon).", "Together these used 4.3 vCPU-minutes."]}}